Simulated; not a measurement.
{"formula": "CaCuO2", "space_group": "Cmmm", "property": "electric field gradients and quadrupole couplings", "method": {"name": "r²SCAN", "program": "dft", "known_error": "In our tests on 74 crystals, none a known magnet or with a U, 83 quadrupole couplings lay typically 10% from the measured ones, but small ones can be far off, and in four salts with nearly degenerate d orbitals Fe's Mössbauer splittings were mostly 1.6 to 3 times too large."}, "notes": ["The gradients are for atoms at rest. Vzz is the tensor's principal value of largest size. A coupling is the size of eQVzz/h, for the isotope's tabulated quadrupole moment Q (Stone, IAEA, INDC(NDS)-0833, 2021). A site's number counts its element's sites in the structure's order.", "The gradients are those of the magnetic state, whose order, uneven filling of the orbitals or slight distortion can give a site a gradient or an asymmetry that the structure's symmetry forbids. Where it makes a site's atoms differ, the largest is given. An NQR line leaves out the hyperfine field of that order, which would split it.", "The remaining notes are on the crystal's structure and ground state.", "The crystal's relaxation began in space group P2_12_12 with 16 atoms in the primitive cell, and ended within 0.03 Å of the higher symmetry of space group Cmmm.", "A real form can lie above another if it is made at high pressure or temperature. DFT can also misrank two forms, as r²SCAN puts rutile above anatase, and hcp Co above bcc.", "r²SCAN can choose the wrong magnetic order, or give one to a crystal that really has none."], "caution": "Some of these results are doubtful; see the notes after them.", "structure": {"cell": {"a": 5.408, "b": 11.029, "c": 3.143}, "sites": [["Ca", "4i", 0, 0.1357, 0], ["Cu", "4j", 0, 0.3775, 0.5], ["O", "4f", 0.25, 0.25, 0.5], ["O", "4h", 0.2461, 0, 0.5]], "relaxed_in": "r²SCAN", "starting_structure": "a calculated one from the Materials Project"}, "values": {"sites": {"Ca": {"Vzz_1e21_V_per_m2": -1.16, "asymmetry": 0.97, "isotope": "43Ca", "quadrupole_coupling_size_MHz": 1.15, "highest_NQR_line_MHz": 0.22}, "Cu": {"Vzz_1e21_V_per_m2": 0.56, "asymmetry": 0.07, "Vzz_axis": "along b", "isotope": "63Cu", "quadrupole_coupling_size_MHz": 2.99, "highest_NQR_line_MHz": 1.49}, "O1": {"Vzz_1e21_V_per_m2": 10.8, "asymmetry": 0.34, "isotope": "17O", "quadrupole_coupling_size_MHz": 6.7, "highest_NQR_line_MHz": 1.97}, "O2": {"Vzz_1e21_V_per_m2": -4.99, "asymmetry": 0.12, "isotope": "17O", "quadrupole_coupling_size_MHz": 3.09, "highest_NQR_line_MHz": 0.923}}}, "ground_state": {"method": "r²SCAN", "program": "dft", "energy_above_hull_meV_per_atom": 57, "magnetic_order": "antiferromagnetic"}, "notes_on_the_results": {"notes": ["By Löwdin's projections, Cu's d orbitals hold 9.34 electrons, and dxy + dx²−y² − (dxz + dyz)/2 − dz² is +0.23, with z along the axis of Vzz. These counts move charge from anions to cations, so they compare only between sites with like neighbours, and to about 0.03 electron. A positive imbalance makes Vzz more positive, but uneven p orbitals, which aren't counted, often outweigh it.", "Where the asymmetry is near 1, Vzz's sign and axis say little.", "The remaining notes are on the crystal's structure and ground state.", "Another structure of this formula, one from the Materials Project in space group P4/mmm, lies 49 meV per atom below the crystal.", "Without a U, the gap in r²SCAN of a compound with moments on an open d shell can be several times too narrow."]}, "run_times": {"this_property": ["r²SCAN single point with electric field gradients (32 atoms, 108 k-points, spin-polarised): 35 s on 16 vCPUs (AMD EPYC).", "r²SCAN single point (32 atoms, 108 k-points, spin-polarised): 32 s on 16 vCPUs (AMD EPYC).", "Together these used 18 vCPU-minutes."]}}